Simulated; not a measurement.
{"formula": "Ba3SrIrO6", "space_group": "R-3c", "property": "lattice thermal conductivity", "of": {"temperature_K": 600}, "method": {"name": "the phonons' Boltzmann equation with three-phonon, four-phonon and isotope scattering but none by spins, and wave-like tunnelling between branches, on forces from r²SCAN", "program": "The DFT code, phono3py 4.13 and FourPhonon 1.3, with our own scripts for the force constants", "known_error": "Our test against measurement left out runs that failed such a check."}, "notes": ["Ba and Sr are ordered here on sites with like surroundings, over which a real sample may mix them at random. The conductivity is the ordered model's. Scattering by disorder is left out, so the disordered alloy's may be several times lower, above all where it mixes unlike masses.", "Wavevectors q are in the reciprocal axes of the conventional cell.", "The values leave out spin–orbit coupling.", "The remaining notes are on the crystal's structure and ground state.", "The magnetic orders were compared without spin–orbit coupling, which is strong on Ir, and can change which is lowest.", "r²SCAN can choose the wrong magnetic order, or give one to a crystal that really has none."], "caution": "Some of these results are doubtful; see the notes after them.", "structure": {"cell": {"a": 10.271, "c": 12.127}, "sites": [["Ba", "18e", 0.3638, 0, 0.25], ["Sr", "6a", 0, 0, 0.25], ["Ir", "6b", 0, 0, 0], ["O", "36f", 0.0198, 0.1721, 0.4]], "relaxed_in": "r²SCAN", "starting_structure": "a guess, made by putting other elements into another crystal's structure, and relaxing or resizing it with learned potentials"}, "values": {"conductivity_W_per_m_K": null}, "ground_state": {"method": "r²SCAN", "program": "dft", "energy_above_hull_meV_per_atom": 0, "magnetic_order": "ferromagnetic", "kind_of_order_is_decided_in_this_method": false}, "notes_on_the_results": {"notes": ["The conductivity isn't settled, since the fitted force constants miss the cubic forces by 37.6%, where the limit is 25%. That is a failure of the fit, which in a magnet or a metal can come of the electrons changing their state as the atoms move.", "The solution itself came to 1.64 W/(m K), as a mean over directions. That and the figures below may be far off, and count as no values. The force constants were fitted to the forces in 62 randomly displaced supercells, without the long-range forces of Born charges, for which the crystal's gap in r²SCAN is too narrow.", "By direction, the solution came to 1.47 W/(m K) in the plane of a and b, and 1.99 along c.", "The forces are those of the ferromagnetic state that was calculated, at 0 K. Its spins then have less symmetry than the crystal, so the fit averages the force constants over their domains, and misses the harmonic forces by 9.8%. Heat that the spins carry is left out, and so is their scattering of phonons. That scattering would lower the lattice's part, above all where the spins are disordered. In our test at 300 K, MnF₂, MnO and MnTe, and NiO and Fe₂O₃ with a U, came out at 0.7 to 1.4 times their measured conductivities, but Cr₂O₃ at 3.4 times.", "The heat capacity is 2.38 MJ/(m³ K). In displacements as large as classical thermal motion's, the cubic forces are 25% of the harmonic ones. The strongest bonds set that figure, which says little of a loosely held atom. Over all the modes, most of which carry little heat, the phonons' widths are on average 7.4% of their frequencies. Four-phonon collisions make 7% of the scattering of those that carry the heat.", "Half of the heat is carried by phonons below 58 cm⁻¹, and nine tenths below 182, in a spectrum that reaches 548. Half is carried by free paths of over 6.6 nm, in modes that hold 1.6% of the heat capacity. Half is carried by phonons that are faster than 2.2 km/s, and half by those that live longer than 3.0 ps. These medians follow whichever modes still carry the heat, so more scattering can raise them.", "By frequency, in steps of 50 cm⁻¹ from zero, the shares of the heat are 41, 34, 14, 2, 2, 1 and 1%, with 5% above 350. By branch, counted from the lowest at each wavevector, the first 6 carry 15, 21, 24, 5, 2 and 3%, and the other 60 together 31%.", "These are the 8 modes with the largest shares of the heat on this mesh of 375 wavevectors, each with its number of equivalent wavevectors, its frequency, speed and lifetime, and their joint share: branch 3 at q = (1/5, 0, 0), ×6, 33 cm⁻¹, 4.2 km/s, 9.4 ps, 5.1%; branch 3 at q = (0, 0, 1/5), ×2, 28 cm⁻¹, 4.9 km/s, 21 ps, 3.7%; branch 3 at q = (0, 1/5, 1/5), ×6, 42 cm⁻¹, 4.3 km/s, 6.4 ps, 2.9%; branch 2 at q = (1/5, 0, 1/5), ×6, 25 cm⁻¹, 2.7 km/s, 13 ps, 2.3%; branch 2 at q = (1/5, 0, 0), ×6, 20 cm⁻¹, 2.6 km/s, 11 ps, 2.3%; branch 3 at q = (1/5, 0, 1/5), ×6, 40 cm⁻¹, 4.2 km/s, 4.6 ps, 2.0%; branch 2 at q = (0, 1/5, 1/5), ×6, 25 cm⁻¹, 2.6 km/s, 12 ps, 2.0%; branch 3 at q = (1/5, 1/5, 1/5), ×12, 60 cm⁻¹, 3.7 km/s, 2.9 ps, 1.6%. The modes nearest Γ also stand for the longer waves that the mesh misses, so their shares, and those of the lowest frequencies, depend on the mesh.", "It would be 5% higher without four-phonon scattering, the same with one isotope of each element, and 1% lower by relaxation times, which treat every collision as resisting the flow. Tunnelling between modes gives 29% of it, or 0.47 W/(m K), which is left out of the shares of the heat above. Our own correction for the longest sound waves, which phono3py's mesh samples poorly, gives 8% of the conductivity. In grains of 100 nm, whose walls scatter every phonon, it is 1.49 W/(m K), or 91% as much. That includes 0.47 W/(m K) of tunnelling, which was calculated again with the walls' scattering added to the modes' widths. Of the heat in those grains, tunnelling aside, half is carried below 62 cm⁻¹ and nine tenths below 191, and the lowest three branches carry 55%. With tunnelling, the conductivity within such a grain is 1.34 W/(m K) along a, 1.34 along b and 1.80 along c. Tunnelling isn't calculated again for the mean values without four-phonon scattering and with one isotope of each element, but is held at 0.47 W/(m K).", "By the fitted force constants, the lowest optical mode at Γ is 75 cm⁻¹, moving the atoms mostly perpendicular to c, with 68% of its kinetic energy on Ba and 25% on Sr; and the lowest mode of the waves that double the cell, at q = (1/2, 0, 1/2), is 49 cm⁻¹, moving the atoms mostly perpendicular to c, with 58% of its kinetic energy on Ba, 18% on Ir, 13% on Sr and 10% on O. A mode can be low because its atoms are heavy, so these shares needn't show which atom is held most loosely.", "At 600 K its phonons are strongly damped. Heat then also shifts their frequencies, which is left out, and can change the value by a third or more.", "A separate calculation of its harmonic spectrum, by frozen waves, found no imaginary mode at its own wavevectors.", "The remaining notes are on the crystal's structure and ground state.", "The magnetic order is undecided, since the lowest states are too close to rank with confidence.", "A distortion to a lower symmetry strains the crystal by up to 0.7% and shifts atoms by up to 0.04 Å, which is averaged out in the structure that is given.", "Without a U, the gap in r²SCAN of a compound with moments on an open d shell can be several times too narrow."]}, "run_times": {"this_property": ["Drawing of randomly displaced supercells: 2 s on 4 vCPUs (Intel Xeon).", "r²SCAN single point, 68 runs (spin-polarised): from 77 s (66 atoms, 18 k-points) to 14 min (110 atoms, 36 k-points) on 16 vCPUs (AMD EPYC), summing to 4.5 h.", "phono3py and FourPhonon, phonon Boltzmann transport with three-phonon scattering and randomly sampled four-phonon processes, after a fit of force constants to given forces (22 atoms, 375 three-phonon q-points): 4.5 min on 16 vCPUs (AMD EPYC).", "Together these used 73 vCPU-hours."]}}